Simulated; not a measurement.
{"formula": "La2H2TeSe", "space_group": "P-3m1", "property": "effective masses", "method": {"name": "r²SCAN without spin–orbit coupling or phonons, as the bare bands' conductivity masses, averaged over each edge's carriers at 300 K", "program": "The DFT code and BoltzTraP2 26.3.1", "known_error": "In our tests against HSE06 with spin–orbit coupling, r²SCAN's mean masses were 8% off for the electrons of 12 semiconductors and 13% off for the holes of nine, which were mostly too light."}, "notes": ["A carrier's mass is the harmonic mean over directions.", "The distance to the next band is the least at one k-point, among the states within 0.1 eV of the edge.", "Spin–orbit coupling on its heavy atoms can change the masses markedly.", "Spin–orbit coupling splits a degenerate valence top, and can make the holes' density-of-states mass lighter.", "The remaining notes are on the crystal's structure and ground state.", "The gap in r²SCAN is typically 20 to 30% too narrow, by our tests.", "With spin–orbit coupling a gap in r²SCAN is usually too narrow, so it needn't be nearer the real one than the gap without."], "values": {"electron_mass_mₑ": 0.42, "electron_masses_by_direction_mₑ": {"in the ab plane": 0.36, "along c": 0.61}, "electron_density_of_states_mass_mₑ": 0.41, "effective_density_of_conduction_states_at_300_K_per_cm3": 6.6e+18, "conduction_bottom_at": "Γ", "distance_to_the_next_conduction_band_eV": 0.4, "hole_mass_mₑ": 1.9, "hole_masses_by_direction_mₑ": {"in the ab plane": 1.3, "along c": 14}, "hole_density_of_states_mass_mₑ": 3.6, "effective_density_of_valence_states_at_300_K_per_cm3": 1.7e+20, "valence_top_at": "Γ", "distance_to_the_next_valence_band_eV": 0.0}, "structure": {"cell": {"a": 4.187, "c": 8.454}, "sites": [["La", "2d", "1/3", "2/3", 0.2646], ["H", "2d", "1/3", "2/3", 0.739], ["Te", "1a", 0, 0, 0], ["Se", "1b", 0, 0, 0.5]], "relaxed_in": "r²SCAN", "starting_structure": "a calculated one from the Alexandria database"}, "ground_state": {"method": "r²SCAN", "program": "dft", "energy_above_hull_meV_per_atom": 10, "magnetic_order": "none"}, "notes_on_the_results": {"notes": ["Two bands meet at the valence top, to within 5 meV."]}, "run_times": {"this_property": ["r²SCAN single point with band energies, 4 runs (6 atoms, 72 k-points): from 9 s (bands at 54 k-points) to 15 s (bands at 214 k-points) on 4 vCPUs (Intel Xeon), summing to 46 s.", "r²SCAN single point with band energies, 2 runs (6 atoms, 72 k-points, bands at 320 k-points): 6 to 8 s each on 16 vCPUs (Intel Xeon).", "BoltzTraP2, band interpolation and Boltzmann transport (6 atoms, 7 bands, 444 irreducible k-points): 24 s on 4 vCPUs (Intel Xeon).", "Together these used 8.4 vCPU-minutes."]}}